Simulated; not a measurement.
{"formula": "Ba3(VO)2(PO4)4", "space_group": "P-1", "property": "point defect", "of": {"defect": "O vacancy", "site": ["O", "2i", 0.4717, 0.0162, 0.1895]}, "method": {"name": "HSE06 supercell at one k-point, with the atoms held where r²SCAN left them after a search in PBEsol, and corrected for its size", "program": "VASP 6.6.1, with our DFT code for the band gap and the permittivities, and pydefect 0.10.1 for the correction", "known_error": "Seven anion vacancies' levels were 0.5 eV from measured ones on average."}, "notes": ["The remaining notes are on the crystal's structure and ground state.", "The gap in r²SCAN is typically 20 to 30% too narrow, by our tests."], "caution": "Some of these results are doubtful; see the notes after them.", "values": {"stable_charges": null, "transition_levels": null}, "structure": {"cell": {"a": 4.747, "b": 8.826, "c": 9.494, "alpha": 89.07, "beta": 77.82, "gamma": 79.05}, "sites": [["Ba", "1a", 0, 0, 0], ["Ba", "2i", 0.421, 0.7863, 0.412], ["V", "2i", 0.2522, 0.5998, 0.7682], ["P", "2i", 0.1906, 0.6288, 0.1348], ["P", "2i", 0.2879, 0.1492, 0.2873], ["O", "2i", -0.0031, 0.7548, 0.2378], ["O", "2i", 0.0055, 0.2041, 0.2263], ["O", "2i", 0.0543, 0.4826, 0.1317], ["O", "2i", 0.2042, 0.1006, 0.4431], ["O", "2i", 0.2399, 0.5433, 0.6098], ["O", "2i", 0.2689, 0.6865, 0.9831], ["O", "2i", 0.4417, 0.2886, 0.2932], ["O", "2i", 0.4748, 0.575, 0.1959], ["O", "2i", 0.4717, 0.0162, 0.1895]], "relaxed_in": "r²SCAN", "starting_structure": "a guess, made by putting other elements into another crystal's structure, and relaxing or resizing it with learned potentials"}, "ground_state": {"method": "r²SCAN", "program": "our DFT code", "energy_above_hull_meV_per_atom": 0, "magnetic_order": "none"}, "notes_on_the_results": {"notes": ["Charges from +2 to 0 were calculated, in a supercell of 81 atoms whose images lie 10.8 Å apart. There, at one mean-value k-point, away from Γ, VASP relaxed eight defect structures with PBEsol, and then, with r²SCAN, the best at each charge that the defect held. A relaxation stops, often at its first step in the second functional, once it is predicted to gain under 4 meV more in the first or 8 meV in the second, and that gain is counted. One that runs out of steps may have up to 50 meV left. The size correction (after Kumagai and Oba) uses a static permittivity of 8.5 to 15.4 by axis. Of three sites it is on the one that is lowest at a charge of +2, by 0.20 and 1.62 eV in PBEsol. Its other charges were started only there, and on another site its levels may differ. Of the nine sites that O has, only three were calculated.", "VASP then ran HSE06 on three of the defect's structures and on the perfect cell, with the atoms held. Those are the states that were stable in r²SCAN or might become so, and the hybrid hasn't tested any other charge. The valence-band top is the perfect cell's highest level, moved by r²SCAN's step from its k-point to the true top, and the gap of 3.2 eV is HSE06's by our DFT code.", "Its levels in HSE06 aren't settled, since not every run finished soundly.", "Counting from the valence-band top, the study from r²SCAN's energies, in the same gap, has (+2/+1) at 1.70 eV; (+1/0) not settled.", "These further numbers aren't settled. By HSE06's own states, at +2 and +1, (+2/+1) lies 1.06 eV above the valence-band top."]}, "run_times": {"this_property": ["Our DFT code, r²SCAN single point (27 atoms, 36 k-points): 8 s on 16 vCPUs (Intel Xeon).", "Our DFT code, HSE06 single point with band energies (27 atoms, 36 k-points, bands at 3 k-points): 7.8 min on 32 vCPUs (Intel Xeon).", "Our DFT code, r²SCAN single point with band energies (27 atoms, 63 k-points, bands at 4 k-points): 11 s on 16 vCPUs (Intel Xeon).", "Our DFT code, r²SCAN DFPT Γ-point phonons, permittivity and Born charges with their ground state (27 atoms, 48 k-points, further k-points of its own for the field's response): 2.3 min on 16 vCPUs (Intel Xeon).", "pydefect, finite-size charge corrections, 10 runs: 2 to 4 s each on 4 vCPUs, summing to 25 s.", "Its runs, timed or not, include those on the perfect crystal, and the semilocal search for the defect's structures."]}}